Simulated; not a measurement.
{"formula": "RhSb3", "space_group": "Im-3", "property": "Mössbauer parameters", "of": {"nucleus": "121Sb"}, "method": {"name": "r²SCAN", "program": "dft", "known_error": "In our tests its isomer shifts missed 16 measured ones by 0.5 mm/s on average, and its quadrupole couplings missed 83 measured ones of various elements, three of them Sb's, by 10% in the median."}, "notes": ["The parameters are for atoms at rest. Velocities are for the γ ray of 37.13 keV. The coupling is eQVzz, for the ground level's tabulated quadrupole moment Q of −543 mb (Stone, IAEA, INDC(NDS)-0833, 2021).", "The isomer shift is against InSb, from the density at the nucleus by a straight line that is fitted to the measured shifts of 16 sites. In our tests that line put InSb itself at +0.47 mm/s, and not at zero. How well it ranks similar crystals hasn't been tested.", "Spin–orbit coupling is left out, which can move the gradients at and beside Sb. In our tests it moved some heavy elements' by next to nothing, and Bi's in Bi₂Se₃ by over half."], "caution": "The crystal's structure or ground state is in some doubt; see the notes after the results.", "structure": {"cell": {"a": 9.311}, "sites": [["Rh", "8c", 0.25, 0.25, 0.25], ["Sb", "24g", 0, 0.1543, 0.3397]], "relaxed_in": "r²SCAN", "starting_structure": "a measured one from the Crystallography Open Database"}, "values": {"sites": {"Sb": {"isomer_shift_mm_per_s": -0.5, "quadrupole_coupling_mm_per_s": 7.24, "Vzz_1e21_V_per_m2": -16.5, "asymmetry": 0.67, "Vzz_axis": "along ⟨100⟩"}}}, "ground_state": {"method": "r²SCAN", "program": "dft", "energy_above_hull_meV_per_atom": 0, "magnetic_order": "none"}, "notes_on_the_results": {"notes": ["By Löwdin's projections, Sb's valence shell holds 1.68 s and 3.25 p electrons, of which the p orbital along the axis of Vzz holds 1.18 electrons, and the two across it 1.03 each on average. These counts move charge from anions to cations, so they compare only between sites with like neighbours, and to about 0.03 electron. In our tests an imbalance of under 0.2 electron followed the gradient poorly. In a few test crystals an s electron was worth about −19 mm/s of shift, and a p electron +1.", "The remaining notes are on the crystal's structure and ground state.", "The ground state's bands, in r²SCAN, touch or overlap only slightly, and that functional can close a real gap."]}, "run_times": {"this_property": ["r²SCAN single point with electric field gradients (16 atoms, 8×8×8 k-mesh): 12 s on 16 vCPUs (AMD EPYC).", "r²SCAN single point with electric field gradients (16 atoms, 6×6×6 k-mesh): 25 s on 4 vCPUs (AMD EPYC).", "r²SCAN single point (16 atoms, 6×6×6 k-mesh): 32 s on 4 vCPUs (AMD EPYC).", "Together these used 7.0 vCPU-minutes."]}}